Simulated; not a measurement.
{"series": "Capture at the levels of Zr_Al–Zr_Al in wurtzite AlN", "what_changes": "the charge", "about": "These values are gathered from the members' own records, and the series may have further members that aren't given here. A pair of members is compared in the methods that have both. The methods disagree on it if two put it in opposite orders, each by more than any stated margin, and it's otherwise too close to tell if one is within that margin. Signs are counted likewise. A percentage is null where the mean size is within the margin. Agreement between methods doesn't show that they're right.", "quantities": [{"quantity": "the level above the valence band, in eV", "methods_and_checks": ["DFT, in supercells of 120 to 224 sites, with the screened hybrid HSE06, r²SCAN with 1/ε∞ of exact exchange (DD-r²SCAN), the middle-range hybrid HISS and plain r²SCAN. Each has its own band edges and its own curves, along the line between the two charges' minima. A small v is a vacancy. HSE06's levels passed their lab check, missing 55 measured ones, mostly in Si, Ge and GaN, by 0.13 eV on average (10% of the gap), while HISS's and r²SCAN's failed it. HSE06's differences within a host missed by 0.14 eV, nearly their own mean size, its only three in oxides were about 0.4 eV too shallow, and no gate oxide or silicon nitride was checked."], "members": [{"member": "(+2/+1)", "note": "Its own record has further notes.", "HSE06": 3.41, "DD-r²SCAN": 3.87, "HISS": 3.87, "r²SCAN": 2.84}, {"member": "(+1/0)", "note": "Its own record has further notes.", "HSE06": 4.04, "DD-r²SCAN": 4.53, "HISS": 4.55, "r²SCAN": 3.45}, {"member": "(0/-1)", "note": "Its own record has further notes.", "HSE06": 4.77, "DD-r²SCAN": 5.37, "HISS": 5.36, "r²SCAN": 4.22}, {"member": "(-1/-2)", "note": "It's outside the gap in r²SCAN.", "HSE06": 5.49, "DD-r²SCAN": 6.14, "HISS": 6.13, "r²SCAN": 4.95}], "agreement": {"margin": 0.03, "all methods": {"on_each_member's_sign": {"agree": 4, "disagree": 0}, "on_each_pair's_order": {"agree": 6, "disagree": 0}}, "DD-r²SCAN against HSE06": {"on_each_member's_sign": {"agree": 4, "disagree": 0}, "on_each_pair's_order": {"agree": 6, "disagree": 0}, "mean_difference": 0.55, "mean_absolute_difference_as_percent_of_the_mean_size": 12.4, "mean_absolute_difference_in_changes_between_members_as_percent_of_their_mean_size": 9.8}, "HISS against HSE06": {"on_each_member's_sign": {"agree": 4, "disagree": 0}, "on_each_pair's_order": {"agree": 6, "disagree": 0}, "mean_difference": 0.55, "mean_absolute_difference_as_percent_of_the_mean_size": 12.4, "mean_absolute_difference_in_changes_between_members_as_percent_of_their_mean_size": 8.9}, "r²SCAN against HSE06": {"on_each_member's_sign": {"agree": 4, "disagree": 0}, "on_each_pair's_order": {"agree": 6, "disagree": 0}, "mean_difference": -0.562, "mean_absolute_difference_as_percent_of_the_mean_size": 12.7, "mean_absolute_difference_in_changes_between_members_as_percent_of_their_mean_size": 2.4}}}, {"quantity": "the mean of the two charges' relaxation energies, in eV", "methods_and_checks": ["DFT, in supercells of 120 to 224 sites, with the screened hybrid HSE06, r²SCAN with 1/ε∞ of exact exchange (DD-r²SCAN), the middle-range hybrid HISS and plain r²SCAN. Each has its own band edges and its own curves, along the line between the two charges' minima. A small v is a vacancy. These missed their lab check: 20 in HSE06, mostly in GaN, were too large by 0.17 eV on average (53% of their mean), as an offset and not a factor, though changes within a host were good to 28%."], "members": [{"member": "(+2/+1)", "note": "Its own record has further notes.", "HSE06": 0.85, "DD-r²SCAN": 0.93, "HISS": 0.95, "r²SCAN": 0.84}, {"member": "(+1/0)", "note": "Its own record has further notes.", "HSE06": 0.76, "DD-r²SCAN": 0.81, "HISS": 0.83, "r²SCAN": 0.75}, {"member": "(0/-1)", "note": "Its own record has further notes.", "DD-r²SCAN": 0.55, "HISS": 0.56, "r²SCAN": 0.52}, {"member": "(-1/-2)", "HSE06": 0.55, "HISS": 0.59}]}, {"quantity": "the classical barrier to capturing an electron, in eV, where the level is in the gap and the curves give one under 2.5", "methods_and_checks": ["DFT, in supercells of 120 to 224 sites, with the screened hybrid HSE06, r²SCAN with 1/ε∞ of exact exchange (DD-r²SCAN), the middle-range hybrid HISS and plain r²SCAN. Each has its own band edges and its own curves, along the line between the two charges' minima. A small v is a vacancy. These missed their lab check: half of 16 in HSE06 were 0.12 to 2.3 eV where the measured activation energy is under 0.09, so a high one doesn't show that the real capture is slow."], "members": [{"member": "(+2/+1)", "note": "Its own record has further notes. HSE06's is not found, as the level stops moving."}, {"member": "(+1/0)", "note": "Its own record has further notes. HSE06's, DD-r²SCAN's and HISS's rest on an extended curve."}, {"member": "(0/-1)", "note": "Its own record has further notes.", "HSE06": 0.04, "r²SCAN": 0.01}, {"member": "(-1/-2)", "HSE06": 0.09, "DD-r²SCAN": 0.0, "HISS": 0.0}]}]}